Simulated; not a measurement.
{"material": "amorphous SiO₂/largely crystalline HfO₂ with an oxide layer of 50% Mg and 50% Sm", "family": "dipole layers between amorphous silica and largely crystalline hafnia", "design": {"dopant": "Mg", "codopant": "Sm", "share": 50}, "added_cations_1e14_per_cm2": {"Mg": 3.63, "Sm": 3.63}, "method": "Learned potentials made this structure. NEP89 quenched the two films, and PET-MAD relaxed them, and then, with every mass set to 25 u, melted the middle of the stack at 5000 K, held it at 3200 K for 4.5 ps, cooled it to 1400 K in 9 ps and then to 100 K, and relaxed it. r²SCAN in our DFT code at 500 eV (PAW, Γ point, dipole correction) then relaxed it for up to 12 steps, towards 0.12 eV/Å. Atoms tagged 0 stayed where the potentials put them, and those tagged 2 moved as one body. The undoped stacks' and crystalline oxides' values were calculated beforehand in our DFT code, with the same PAW files. A threshold shift is the vacuum step of a blank, which is the same stack with a layer of HfO₂, less this stack's. The learned potential is poor for open 4f shells, so it melted Y in place of Sm, and only the DFT relaxation tells the two apart. There Sm is trivalent, with its 4f electrons held in the core, so their levels are left out of the gap.", "check_against_measurements": "This method missed its check: for six elements, differences between mean shifts were 0.32 V off, where 0.25 was allowed and predicting no change gives 0.44. That supports a large change's direction, and not its size. The other quantities are unchecked. No measured shift was compared for Sm.", "limits": "There is no silicon channel, gate metal or fixed charge, and the layer was put at the interface by hand. The potentials have no explicit long-range electrostatics. PET-MAD's energies favour large dipoles more than r²SCAN's do, so it probably exaggerates differences between layers. The slab's free faces can set its gap. The melt's height is fixed by an assumed volume for each oxide, which the added thickness mostly repeats.", "note": "This is one small glass. Its step scatters from glass to glass by 0.6 to 1.2 V, depending on the layer, so only the mean of many is a prediction. A state's shares are as our DFT code divides it among the atoms, and another division would give other shares.", "caution": "Some of these results are doubtful; see the notes after them.", "zero_of_the_shifts": "The blank only adds HfO₂ to HfO₂, which should shift nothing, yet its vacuum step lies 0.26 ± 0.05 V from that of the stack with no layer, for an unknown cause. So the zero of these shifts is unsure by about that much, and those from the blank were mostly more negative than the measured ones.", "threshold_shift_of_all_cells_V": {"mean": -0.436, "standard_error": 0.072, "cells": 128, "mean_from_the_stack_with_no_layer": -0.172}, "r2SCAN": {"vacuum_step_hafnia_less_silica_eV": -1.791, "slab_gap_eV": 3.693, "highest_filled_state_shares": {"O": 0.95, "Si": 0.04, "Hf": 0.0, "Mg": 0.01, "Sm": 0.0}, "lowest_empty_state_shares": {"O": 0.41, "Si": 0.0, "Hf": 0.59, "Mg": 0.0, "Sm": 0.0}, "threshold_shift_V": -0.212, "largest_force_left_eV_per_angstrom": 0.075, "dopants": {"Mg": {"effective_coordination_number": 4.13, "oxygen_bond_angstrom": 2.035, "share_of_its_oxygens_on_Si": 0.76, "share_of_its_oxygens_on_Hf": 0.35}, "Sm": {"effective_coordination_number": 6.19, "oxygen_bond_angstrom": 2.381, "share_of_its_oxygens_on_Si": 0.48, "share_of_its_oxygens_on_Hf": 0.67}}, "Si_O_Si_bridges": 39, "oxygens_on_one_Si": 18, "O_O_bonds": 0}, "structure_from_the_learned_potentials": {"cell_angstrom": [10.5, 10.5, 29.0], "elements": "O O Si O Si Si Si O O O O Si O O O O O O O Si O Si O Si O Si Si O O Si O Si O O O O O Si O O Si O Si Si O O Si O O O O Si Si O O O Si O Si O O O O O O O O Si O Si Si O Hf O O Hf O Hf O O Hf O Hf O O O O O Hf Hf O O Hf O O O O Hf O O Hf O O O O O O O Hf Hf O O O O Hf O Hf O Hf Hf O O Hf Hf Hf O O Hf O O Hf O Hf O O O O Hf O Hf O O O O Mg O O Mg O O O O Mg O O Sm Sm Mg Sm O O Sm", "tags": "011100011011011010010101011011011011110001000101111110110001100010011101221111111222212112211211212112111122122121222221122211212222211122112121111111111111111111", "positions_angstrom": [[1.367, 3.552, 9.036], [9.628, 5.461, 12.082], [6.811, 5.008, 9.61], [2.224, 9.123, 13.854], [2.68, 0.043, 7.241], [1.785, 3.06, 7.54], [7.221, 2.867, 5.925], [4.075, 0.117, 12.032], [9.042, 9.299, 11.045], [1.906, 1.447, 7.473], [8.02, 1.075, 10.832], [1.241, 10.24, 13.4], [5.672, 4.278, 8.628], [3.2, 6.367, 15.115], [6.364, 9.503, 11.323], [3.459, 10.0, 8.587], [5.006, 7.95, 12.791], [0.466, 3.497, 6.615], [2.461, 7.602, 8.566], [1.236, 2.576, 14.628], [6.526, 1.433, 5.524], [1.93, 5.426, 14.683], [8.234, 2.994, 7.277], [7.663, 9.991, 10.52], [9.153, 5.465, 6.547], [4.816, 9.224, 11.727], [7.061, 2.415, 11.213], [6.089, 9.77, 6.758], [7.457, 3.724, 10.368], [4.136, 1.788, 11.858], [8.081, 5.749, 8.865], [0.155, 8.948, 10.873], [0.182, 2.68, 11.409], [5.876, 3.805, 6.138], [10.152, 2.922, 14.439], [0.611, 7.485, 11.282], [6.209, 6.108, 10.736], [1.48, 3.358, 10.696], [10.291, 7.312, 7.86], [7.688, 7.738, 7.335], [4.943, 3.433, 7.448], [7.343, 10.13, 15.136], [8.811, 6.591, 7.668], [9.366, 3.856, 6.395], [3.839, 0.305, 6.093], [3.849, 8.443, 10.696], [5.399, 0.698, 6.49], [1.6, 4.918, 11.201], [6.686, 6.485, 15.702], [7.573, 2.704, 12.718], [10.136, 10.259, 13.833], [0.604, 5.976, 11.974], [7.866, 6.393, 14.534], [5.242, 8.067, 8.548], [5.52, 2.009, 10.955], [7.364, 6.913, 13.078], [3.756, 8.474, 9.119], [8.5, 3.417, 5.005], [6.584, 8.789, 7.925], [2.854, 2.456, 11.068], [1.261, 6.226, 13.455], [1.533, 9.385, 6.944], [3.312, 3.668, 7.238], [7.314, 9.8, 8.974], [4.453, 2.355, 13.296], [0.505, 9.265, 9.337], [5.182, 1.82, 7.68], [6.532, 0.566, 16.163], [6.927, 2.182, 15.965], [5.962, 6.512, 12.338], [1.046, 8.33, 8.123], [0.87, 10.164, 11.74], [8.357, 9.632, 22.46], [4.859, 0.567, 23.988], [4.72, 4.091, 15.92], [7.945, 7.091, 17.299], [0.624, 6.892, 18.792], [3.436, 2.328, 19.931], [0.826, 9.522, 16.41], [4.795, 3.84, 20.441], [8.447, 10.342, 18.758], [10.105, 5.5, 22.179], [1.353, 4.38, 22.464], [3.107, 0.244, 22.176], [3.106, 5.491, 22.17], [8.524, 4.119, 20.344], [10.107, 0.249, 22.168], [2.15, 3.864, 14.243], [10.108, 2.379, 19.972], [6.607, 6.967, 23.561], [1.355, 0.566, 23.989], [3.265, 3.162, 18.164], [1.066, 0.664, 17.44], [1.352, 3.008, 23.939], [9.43, 0.912, 16.648], [8.156, 1.699, 19.568], [4.852, 3.009, 23.943], [4.987, 2.658, 17.218], [3.105, 2.965, 21.982], [8.172, 4.776, 14.56], [6.329, 7.675, 20.028], [8.354, 5.819, 23.995], [2.867, 8.312, 18.899], [8.931, 8.8, 17.454], [1.308, 4.952, 20.356], [1.509, 2.0, 20.19], [10.106, 8.222, 21.982], [6.606, 8.221, 21.978], [6.636, 3.086, 19.839], [10.107, 6.97, 23.567], [4.856, 5.818, 23.984], [6.087, 7.68, 17.987], [10.107, 2.973, 21.981], [6.412, 3.878, 18.054], [3.107, 6.964, 23.557], [3.106, 8.217, 21.974], [10.108, 1.716, 23.562], [6.608, 0.248, 22.171], [6.607, 1.714, 23.566], [4.33, 9.568, 18.174], [8.057, 9.34, 20.33], [8.358, 0.566, 23.988], [1.356, 9.631, 22.46], [3.107, 1.714, 23.567], [9.817, 5.523, 19.285], [5.121, 9.343, 20.069], [8.356, 8.261, 23.934], [2.762, 6.53, 19.888], [4.856, 8.259, 23.932], [8.358, 3.008, 23.936], [4.856, 4.376, 22.464], [6.607, 5.496, 22.172], [8.357, 4.383, 22.466], [4.746, 6.531, 20.19], [2.892, 0.46, 18.303], [10.41, 3.545, 18.358], [1.358, 8.26, 23.933], [4.858, 9.63, 22.46], [8.121, 6.732, 19.384], [9.275, 9.668, 15.564], [1.358, 5.818, 23.99], [4.9, 0.75, 16.299], [6.601, 2.969, 21.985], [8.978, 5.374, 17.394], [1.744, 4.192, 17.518], [1.688, 1.278, 13.749], [1.065, 5.406, 16.067], [9.19, 3.886, 12.975], [3.918, 8.4, 16.495], [5.274, 5.31, 13.076], [5.251, 1.669, 19.168], [1.402, 2.31, 16.252], [3.706, 8.156, 14.477], [2.98, 5.8, 18.047], [6.744, 10.454, 17.669], [5.903, 3.588, 14.132], [4.755, 6.151, 16.776], [9.819, 1.062, 11.94], [1.732, 7.524, 17.021], [10.382, 0.481, 19.056], [8.904, 7.468, 15.236], [8.969, 3.332, 16.34]]}, "structure_after_r2SCAN": {"cell_angstrom": [10.5, 10.5, 29.0], "elements": "O O Si O Si Si Si O O O O Si O O O O O O O Si O Si O Si O Si Si O O Si O Si O O O O O Si O O Si O Si Si O O Si O O O O Si Si O O O Si O Si O O O O O O O O Si O Si Si O Hf O O Hf O Hf O O Hf O Hf O O O O O Hf Hf O O Hf O O O O Hf O O Hf O O O O O O O Hf Hf O O O O Hf O Hf O Hf Hf O O Hf Hf Hf O O Hf O O Hf O Hf O O O O Hf O Hf O O O O Mg O O Mg O O O O Mg O O Sm Sm Mg Sm O O Sm", "tags": "011100011011011010010101011011011011110001000101111110110001100010011101221111111222212112211211212112111122122121222221122211212222211122112121111111111111111111", "positions_angstrom": [[1.367, 3.552, 9.036], [9.546, 5.416, 11.798], [6.828, 4.975, 9.606], [2.086, 8.874, 13.895], [2.68, 0.043, 7.241], [1.785, 3.06, 7.54], [7.221, 2.867, 5.925], [4.036, 0.067, 12.014], [8.985, 9.118, 10.996], [1.906, 1.447, 7.473], [8.037, 0.998, 10.899], [1.157, 10.029, 13.424], [5.672, 4.278, 8.628], [2.902, 6.151, 15.174], [6.35, 9.453, 11.33], [3.459, 10.0, 8.587], [4.964, 7.916, 12.794], [0.466, 3.497, 6.615], [2.461, 7.602, 8.566], [1.105, 2.373, 14.51], [6.526, 1.433, 5.524], [1.687, 5.206, 14.634], [8.234, 2.994, 7.277], [7.664, 9.932, 10.532], [9.153, 5.465, 6.547], [4.802, 9.188, 11.732], [7.046, 2.344, 11.181], [6.089, 9.77, 6.758], [7.452, 3.65, 10.322], [4.112, 1.725, 11.8], [8.081, 5.749, 8.865], [0.11, 8.893, 10.853], [0.187, 2.65, 11.375], [5.876, 3.805, 6.138], [10.032, 2.6, 14.11], [0.638, 7.444, 11.253], [6.201, 6.056, 10.73], [1.482, 3.325, 10.679], [10.291, 7.312, 7.86], [7.688, 7.738, 7.335], [4.943, 3.433, 7.448], [7.186, 10.089, 15.075], [8.811, 6.591, 7.668], [9.366, 3.856, 6.395], [3.839, 0.305, 6.093], [3.848, 8.404, 10.691], [5.399, 0.698, 6.49], [1.619, 4.881, 11.199], [6.564, 6.264, 15.678], [7.512, 2.693, 12.683], [10.056, 10.108, 13.869], [0.533, 5.914, 11.871], [7.772, 6.308, 14.528], [5.242, 8.067, 8.548], [5.511, 1.927, 10.912], [7.284, 6.832, 13.076], [3.756, 8.474, 9.119], [8.5, 3.417, 5.005], [6.584, 8.789, 7.925], [2.849, 2.404, 11.005], [0.999, 6.044, 13.445], [1.533, 9.385, 6.944], [3.312, 3.668, 7.238], [7.314, 9.8, 8.974], [4.389, 2.304, 13.239], [0.505, 9.265, 9.337], [5.182, 1.82, 7.68], [6.322, 0.476, 16.108], [6.725, 2.099, 16.036], [5.886, 6.479, 12.307], [1.046, 8.33, 8.123], [0.786, 10.077, 11.782], [8.029, 9.413, 22.404], [4.531, 0.349, 23.931], [4.414, 3.922, 15.878], [7.759, 7.004, 17.277], [0.385, 6.8, 18.861], [3.169, 2.096, 19.857], [0.632, 9.492, 16.436], [4.462, 3.651, 20.398], [8.138, 10.21, 18.745], [9.776, 5.281, 22.122], [1.024, 4.162, 22.408], [2.779, 0.025, 22.119], [2.777, 5.273, 22.113], [8.228, 3.976, 20.285], [9.779, 0.03, 22.111], [1.993, 3.675, 14.143], [9.8, 2.238, 19.908], [6.279, 6.749, 23.504], [1.027, 0.347, 23.932], [2.983, 2.935, 18.097], [0.831, 0.589, 17.498], [1.024, 2.789, 23.882], [9.232, 0.832, 16.631], [7.85, 1.586, 19.488], [4.524, 2.791, 23.886], [4.722, 2.493, 17.14], [2.776, 2.747, 21.926], [8.219, 4.735, 14.459], [6.053, 7.497, 19.964], [8.026, 5.601, 23.938], [2.629, 8.119, 18.805], [8.743, 8.715, 17.444], [0.957, 4.751, 20.325], [1.222, 1.842, 20.02], [9.777, 8.004, 21.925], [6.278, 8.002, 21.921], [6.33, 2.994, 19.766], [9.778, 6.751, 23.51], [4.528, 5.6, 23.927], [5.927, 7.655, 17.937], [9.779, 2.754, 21.924], [5.953, 3.918, 18.066], [2.779, 6.746, 23.501], [2.778, 7.998, 21.917], [9.779, 1.497, 23.506], [6.28, 0.03, 22.114], [6.279, 1.495, 23.509], [4.114, 9.371, 18.106], [7.733, 9.179, 20.29], [8.029, 0.348, 23.932], [1.028, 9.412, 22.403], [2.778, 1.496, 23.51], [9.568, 5.4, 19.287], [4.824, 9.158, 20.041], [8.027, 8.043, 23.877], [2.403, 6.358, 19.813], [4.527, 8.041, 23.875], [8.03, 2.789, 23.879], [4.527, 4.158, 22.407], [6.279, 5.277, 22.116], [8.028, 4.164, 22.409], [4.457, 6.332, 19.898], [2.691, 0.293, 18.292], [10.176, 3.391, 18.309], [1.03, 8.041, 23.876], [4.529, 9.412, 22.403], [7.862, 6.594, 19.365], [9.094, 9.61, 15.565], [1.03, 5.6, 23.933], [4.684, 0.629, 16.172], [6.273, 2.751, 21.928], [8.822, 5.314, 17.383], [1.488, 3.968, 17.436], [1.67, 1.051, 13.766], [0.716, 5.06, 15.946], [9.132, 3.894, 12.798], [3.73, 8.194, 16.466], [5.102, 5.328, 13.03], [5.036, 1.541, 19.079], [1.079, 2.201, 16.163], [3.597, 7.871, 14.45], [2.566, 5.557, 18.009], [6.48, 10.301, 17.594], [5.811, 3.59, 14.136], [4.563, 5.889, 17.024], [9.829, 1.15, 12.218], [1.455, 7.379, 16.895], [10.069, 0.318, 19.047], [8.755, 7.411, 15.256], [9.016, 3.244, 16.198]]}, "notes_on_the_results": {"known_limit": "Where our DFT code holds a lanthanide's 4f shell in the core, it uses pslibrary's PAW files with an added f projector. That projector was set by agreement with VASP, so a repeat in VASP isn't wholly independent. "}, "run_times": ["melt and quench of 2 cells with the learned potential PET-MAD, 64 runs (162 atoms): 2,073 to 5,385 s each on 4 vCPUs (AMD EPYC, Intel Xeon).", "r²SCAN relaxation in our DFT code, 128 runs (162 atoms): 126 to 837 s each on 16 vCPUs (AMD EPYC, Intel Xeon).", "HSE06 single point in our DFT code, 4 runs (162 atoms): 454 to 574 s each on 16 vCPUs (AMD EPYC)."]}